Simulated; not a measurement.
{"formula": "La3NbO7", "space_group": "Cmcm", "property": "a calculation that gave no result", "of": {"calculation": "a search for hops in a learned potential", "settings": {"ion": "La", "by": "interstitial"}}, "method": {"name": "a search for hops in a learned potential, for the crystal as relaxed in r²SCAN", "program": "UPET 0.3.1, and the DFT code"}, "notes": ["The remaining notes are on the crystal's structure and ground state.", "A measured crystal that otherwise matches it is reported with a distortion to a lower symmetry, which the calculated one lacks.", "In a wide-gap oxide of Ti, V, Nb, Ta, Mo or W, the gap in r²SCAN is typically 0 to 15% below the measured edge of absorption, by our tests."], "structure": {"cell": {"a": 11.195, "b": 7.56, "c": 7.785}, "sites": [["La", "4a", 0, 0, 0], ["La", "8g", 0.2258, 0.3004, 0.25], ["Nb", "4b", 0, 0.5, 0], ["O", "4c", 0, 0.4352, 0.25], ["O", "8g", 0.13, 0.0254, 0.25], ["O", "16h", 0.1244, 0.3148, 0.5339]], "relaxed_in": "r²SCAN", "starting_structure": "a calculated one from the Materials Project"}, "ground_state": {"method": "r²SCAN", "program": "dft", "energy_above_hull_meV_per_atom": 0, "magnetic_order": "none"}, "notes_on_the_results": {"notes": ["No barrier is given for interstitial La, since the search in the learned potential failed to reach the saddle of a hop that may decide the barrier, and a second search, in PET-OMat, gave no sound path either. So DFT had no sound path to calculate. The search ran in the learned potential PET-MAD, in a supercell of 88 atoms that repeats every 10.9 Å, with the crystal's lattice held. The interstitial and its saddles were then relaxed again in a cell of 264 atoms (15.6 Å), whose energies are given. The potential has no notion of charge. In PET-MAD the perfect supercell is slightly unstable: relaxed from small random shifts, its atoms end up to 0.21 Å from their sites, and its energy falls by 2.0 meV per atom, or 0.18 eV in all. The hops are those of the distorted supercell, with one of each kind standing for the rest. The interstitial can rest in several forms. Form A is at (0.00, 0.25, 0.75), with 7 O at 2.35 to 2.57 Å and 2 Nb at 3.09 Å. Form B, which is 2.81 eV higher, is a pair of La atoms 2.92 Å apart that share one La2 site (1 atom of O has moved 1.1 Å). Energies are counted from the interstitial's lowest form. The interstitial's lowest hops are one from form A to form B, in which 2 atoms move together, by 2.99 and 1.66 Å, with its saddle at 2.88 eV; one from form B to form B, in which 3 atoms move together, by 3.89, 1.66 and 1.30 Å, at 2.88 eV; one from form B to form B, in which 4 atoms move together, by 3.57, 3.57, 1.30 and 1.30 Å, at 2.93 eV; one from form B to form B, in which 3 atoms move together, by 2.01, 1.66 and 1.30 Å, at 3.08 eV; one from form B to form B, in which 3 atoms move together, by 3.60, 1.66 and 1.66 Å, at 3.40 eV. Of 15 candidate hops, 6 were followed to a saddle. As the potential relaxes them, without DFT, the hops that it followed to a saddle cross the crystal in the ab plane at 2.88 eV, which is at best an upper limit. That figure doesn't count as a value. Halfway along, and roughly relaxed by the potential in the smaller cell, one hop whose saddle wasn't reached lies at 1.69 eV. The search broke down there, so that is no result. The search was then repeated with PET-OMat as the potential. As the potential relaxes them, without DFT, the hops that it followed to a saddle cross the crystal along ⟨110⟩ at 3.01 eV, which is at best an upper limit. That figure doesn't count as a value. Halfway along, and roughly relaxed by the potential in the smaller cell, one hop whose saddle wasn't reached lies at 1.76 eV. The search broke down there, so that is no result. Every barrier, place, length and energy here, but the perfect crystal's, comes from structures that the learned potential relaxed and DFT didn't. Fixed settings of the search for hops, unless a run says otherwise: BFGS relaxes the defect's forms to 0.015 eV/Å or for 150 steps, whichever comes first. A band starts with 5 to 9 images between its ends, and has springs of 1 eV/Å² and the improved tangent. FIRE moves it to 0.3 eV/Å or for 25 steps, and then, with its top image climbing and looser limits for the others, to 0.04 eV/Å or for 80 steps. A band that passes a resting place is split there. A top image that hasn't settled is then moved on its own, by BFGS. A hop is given up if its ends relax to other places, if over 0.12 eV/Å is left on its top image, or if an atom jumps over 2.2 Å between images. In a larger cell BFGS relaxes each form and saddle to 0.01 eV/Å or for 110 steps, with a saddle kept from moving along its band. Any band still running 120 minutes into the search is stopped, and so is any relaxation at 180 minutes. Within one search, any second potential only recalculates the energies, with no atom moved, and its figures aren't given here.", "In hindsight, the atoms don't move in step in the hops whose moves are 3.89, 1.66 and 1.30 Å; and 3.57, 3.57, 1.30 and 1.30 Å; and 3.60, 1.66 and 1.66 Å, though they're said to move together. At the top of each path, at least one of them has under a third of the fastest one's pace, for the length of its move."]}, "run_times": {"this_calculation": ["The learned potential PET-MAD, relaxations and nudged elastic bands for an interstitial's hops (89 atoms, at least 6 paths, minima and saddles relaxed again with 265 atoms): 88 min on 16 vCPUs (AMD EPYC).", "The learned potential PET-OMat, relaxations and nudged elastic bands for an interstitial's hops (89 atoms, at least 6 paths, minima and saddles relaxed again with 265 atoms): 59 min on 16 vCPUs (Intel Xeon).", "Together these used 39 vCPU-hours."]}}